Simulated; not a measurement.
{"formula": "Ba2ZnSb2", "space_group": "Ibam", "property": "phonon spectrum", "method": {"name": "harmonic phonons by finite displacements in r²SCAN+rVV10", "program": "The DFT code for the forces and phonopy 4.13 for the interpolation, with our own scripts for the force constants and sums", "known_error": "In our tests of r²SCAN on insulators without moments, the highest optical frequency at Γ, without any longitudinal shift, was typically 1.3% from the measured one (91 crystals) and the entropy at 298 K 1.2% (62), with nine in ten within about 6 and 4%, but one soft polar mode was 30% too low."}, "notes": ["The force constants are from frozen waves at 5 distinct wavevectors, on a superlattice that is at least 13 Å across.", "The LO–TO splitting is from Born charges and ε∞ found by perturbation theory with r²SCAN.", "The sums over the modes are given whether or not the crystal survives to each temperature, and leave out anharmonicity and thermal expansion.", "An instability between the calculated wavevectors could be missed, as could a weak one to a uniform strain.", "The Debye temperature is that of a Debye spectrum with the same mean frequency, and can lie far from the usual one, which rests on the sound waves.", "The dispersion's lines are in the reciprocal axes of the conventional cell, and run from Γ up to the wave that doubles the primitive cell. A point with * is interpolated, which is least sure for the lowest branches, and can make a real mode imaginary. At ζ = 0 the longitudinal modes have their shift for that direction.", "Wavevectors q are in the reciprocal axes of the conventional cell. After ≡ comes the shortest equivalent one.", "The values leave out spin–orbit coupling.", "The remaining notes are on the crystal's structure and ground state.", "Without spin–orbit coupling, a narrow gap in r²SCAN+rVV10 of a compound of Sb, Te, Hg or Tl can be too wide as well as too narrow.", "With spin–orbit coupling a gap in r²SCAN+rVV10 is usually too narrow, so it needn't be nearer the real one than the gap without."], "values": {"has_imaginary_modes": false, "highest_frequency_cm-1": 177, "optical_frequencies_at_gamma_cm-1": [58, 62, 64, 67, 68, 73, 73, 79, 85, 86, 88, 89, 90, 91, 92, 101, 102, 106, 109, 117, 130, 138, 139, 141, 153, 157, 171], "frequencies_at_zone_boundary_cm-1": {"q = (0, 0, 1) ≡ (0, 1, 0)": [25, 27, 38, 52, 54, 56, 67, 70, 72, 76, 82, 86, 87, 87, 88, 89, 94, 95, 96, 104, 104, 107, 119, 132, 138, 139, 140, 157, 166, 171], "q = (1/2, 1/2, 0)": [36, 44, 52, 56, 60, 64, 65, 68, 74, 76, 76, 79, 89, 89, 92, 94, 94, 97, 97, 104, 109, 109, 117, 132, 139, 140, 140, 155, 161, 177], "q = (0, 1/2, 1/2)": [43, 43, 52, 52, 60, 60, 64, 64, 75, 75, 80, 80, 88, 88, 90, 90, 97, 97, 98, 98, 104, 104, 127, 127, 144, 144, 154, 154, 163, 163], "q = (1/2, 0, 1/2)": [53, 53, 58, 58, 60, 60, 68, 68, 70, 70, 80, 80, 84, 84, 92, 92, 98, 98, 102, 102, 108, 108, 127, 127, 144, 144, 157, 157, 160, 160]}, "dispersion_cm-1": {"(ζ, 0, 0)": {"ζ = 0": [0, 0, 0, 58, 62, 64, 67, 68, 73, 73, 79, 85, 86, 88, 89, 90, 92, 97, 101, 102, 109, 117, 129, 130, 138, 139, 141, 157, 161, 171], "ζ = 1/2*": [36, 37, 58, 59, 59, 62, 62, 68, 74, 76, 76, 83, 88, 89, 92, 93, 95, 97, 103, 104, 107, 108, 116, 133, 140, 140, 140, 156, 159, 177], "ζ = 1": [25, 27, 38, 52, 54, 56, 67, 70, 72, 76, 82, 86, 87, 87, 88, 89, 94, 95, 96, 104, 104, 107, 119, 132, 138, 139, 140, 157, 166, 171]}, "(0, ζ, 0)": {"ζ = 0": [0, 0, 0, 58, 62, 64, 68, 68, 73, 73, 79, 85, 86, 88, 89, 90, 91, 92, 101, 102, 106, 117, 127, 130, 138, 139, 141, 153, 167, 171], "ζ = 1/2*": [17, 19, 43, 47, 58, 59, 64, 69, 73, 73, 81, 85, 87, 88, 89, 92, 92, 94, 98, 99, 104, 118, 119, 132, 138, 140, 140, 155, 166, 171], "ζ = 1": [25, 27, 38, 52, 54, 56, 67, 70, 72, 76, 82, 86, 87, 87, 88, 89, 94, 95, 96, 104, 104, 107, 119, 132, 138, 139, 140, 157, 166, 171]}, "(0, 0, ζ)": {"ζ = 0": [0, 0, 0, 58, 62, 64, 67, 68, 73, 73, 79, 85, 86, 88, 90, 91, 92, 101, 102, 104, 106, 109, 117, 130, 139, 141, 153, 157, 165, 171], "ζ = 1/2*": [36, 38, 53, 55, 61, 61, 63, 71, 73, 75, 78, 83, 84, 88, 92, 96, 97, 97, 97, 97, 103, 104, 128, 128, 143, 144, 153, 158, 159, 164], "ζ = 1": [25, 27, 38, 52, 54, 56, 67, 70, 72, 76, 82, 86, 87, 87, 88, 89, 94, 95, 96, 104, 104, 107, 119, 132, 138, 139, 140, 157, 166, 171]}}, "density_of_states": {"bin_width_cm-1": 10, "percent_of_modes": [0, 0, 1, 2, 4, 8, 12, 9, 12, 14, 10, 2, 2, 4, 7, 6, 4, 2]}, "mean_frequency_cm-1": 96, "mean_frequency_by_element_cm-1": {"Ba": 79, "Zn": 129, "Sb": 97}, "debye_temperature_of_the_mean_frequency_K": 184, "widest_gap_cm-1": 0, "zero_point_energy_meV_per_atom": 17.8, "vibrational_free_energy_meV_per_atom": {"50 K": 16, "100 K": 9, "200 K": -22, "298 K": -65, "600 K": -240, "1000 K": -532}, "vibrational_entropy_J_per_K_mol_atoms": {"50 K": 8.5, "100 K": 21.0, "200 K": 36.7, "298 K": 46.4, "600 K": 63.6, "1000 K": 76.3}, "isochoric_heat_capacity_J_per_K_mol_atoms": {"50 K": 14.0, "100 K": 21.1, "200 K": 23.9, "298 K": 24.4, "600 K": 24.8, "1000 K": 24.9}, "isochoric_specific_heat_at_298_K_J_per_g_K": 0.209, "mean_on_site_force_constant_N_per_m": {"Ba": 55, "Zn": 70, "Sb": 74}, "rms_displacement_along_one_axis_at_298_K_Å": {"Ba": 0.115, "Zn": 0.115, "Sb": 0.107}, "rms_displacement_along_one_axis_at_0_K_Å": {"Ba": 0.042, "Zn": 0.049, "Sb": 0.041}, "rms_displacement_by_axis_at_298_K_Å": {"Ba": {"a": 0.116, "b": 0.113, "c": 0.116}, "Zn": {"a": 0.115, "b": 0.118, "c": 0.112}, "Sb": {"a": 0.11, "b": 0.107, "c": 0.103}}}, "structure": {"cell": {"a": 7.197, "b": 14.161, "c": 6.966}, "sites": [["Ba", "8j", 0.2038, 0.3632, 0], ["Zn", "4a", 0, 0, 0.25], ["Sb", "8j", 0.2054, 0.1104, 0]], "relaxed_in": "r²SCAN+rVV10", "starting_structure": "a measured one from the Crystallography Open Database"}, "ground_state": {"method": "r²SCAN+rVV10", "program": "dft", "energy_above_hull_meV_per_atom": 0, "magnetic_order": "none"}, "notes_on_the_results": {"notes": ["The optical frequencies at Γ are without the shift of the longitudinal modes, which takes none above the highest.", "The zone's boundary is listed only where a wave doubles the cell. The softest mode there has 44% of its kinetic energy on Sb, 43% on Ba and 14% on Zn, and moves the atoms mostly along c.", "The spectrum has no gap wider than 6 cm⁻¹."]}, "run_times": {"this_property": ["r²SCAN+rVV10 single point, 42 runs: from 18 s (10 atoms, 192 k-points) to 64 s (20 atoms, 96 k-points) on 16 vCPUs (AMD EPYC), summing to 36 min.", "r²SCAN DFPT permittivity and Born charges with their ground state (10 atoms, 128 k-points, further k-points of its own for the field's response): 93 s on 16 vCPUs (AMD EPYC).", "phonopy, phonon spectrum and thermal properties from given force constants (10 atoms): 3 s on 4 vCPUs (Intel Xeon).", "phonopy, phonon density of states from given force constants (10 atoms): 2 s on 4 vCPUs (Intel Xeon).", "phonopy, phonon dispersion from given force constants (10 atoms): 1 s on 4 vCPUs (Intel Xeon).", "Together these used 10 vCPU-hours."]}}